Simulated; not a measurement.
{"material": "amorphous Al₀.₈Si₀.₂O₀.₃₆N₀.₈₃ on 4H-SiC", "family": "amorphous insulators on GaN and silicon carbide", "design": {"channel": "4H-SiC", "host": "Al", "guest": "Si", "share": 0.2, "nitrogen": 0.7}, "what": "one periodic stack of amorphous Al₀.₈Si₀.₂O₀.₃₆N₀.₈₃ and 4H-SiC(0001), with two interfaces", "formula": "Al48C120H24N56O24Si132", "method": "Quenched from the melt with the learned potential PET-MAD, and partly relaxed in r²SCAN with the channel's inner planes held. The barriers use this stack's line-up, HSE06 edges for the channel, and dielectric-dependent PBE0 edges for the vibrating glass. The channel is two mirrored halves, whose backs are capped with hydrogen and face each other across a gap.", "check_against_measurements": {"summary": "Barriers for holes were compared with 18 photoemission values from three groups, mostly of simple oxides on GaN. A change of insulator within one group's values was 0.63 eV off, against 1.03 eV for predicting no change, but among the metal oxides alone it was hardly better than predicting no change. Barriers for electrons failed the same check (1.6 eV off, no better than no change), and oxynitrides, the interface's own dipole and the other properties are unchecked.", "properties": {"barrier for holes": {"bar": "missed, with an error in a change of 0.63 eV, where 0.5 was allowed and predicting no change gives 1.03", "least_change_taken_as_resolved": "0.65 eV"}}, "failed": {"barrier for electrons": "an error in a change of 1.63 eV, against a bar of 0.50 and 1.60 for predicting no change"}}, "known_limit": "Against 12 measured cases on GaN and SiC, ten of this method's conduction edges were within about 0.8 eV, as often high as low. MgO's was about 3 eV too low, and that of an oxide of Al and Ti 1.5 eV too high. So a change in the barrier for electrons between insulators was no better than predicting none.", "caveats": ["By our own rule, a cell is partly crystallised if its cations' strongest Bragg peak is over half a perfect crystal's. Glassy ones have 0.15 to 0.4 of it, and some lie between.", "The hybrid's gaps of these glasses can miss those of real films by about 2 eV either way. Silica's is 9.9 eV against a measured 8.9 (Afanas'ev and Stesmans, 2000), and MgO's barriers on GaN are 2.3 eV for holes and 0.1 for electrons, against a measured 1.2 and 2.8 (Supardan and colleagues, 2019)."], "quench_ps": 13.8, "partly_crystallised": false, "strongest_bragg_peak_of_the_cations": 0.37, "barriers_ev": {"electrons": 0.754, "holes": 0.671}, "r2scan_gap_at_one_k_point_ev": 1.673, "largest_force_left_ev_angstrom": 0.069, "structure_from_learned_potential": {"lattice_angstrom": [[9.228, 5.328, 0.0], [-9.228, 5.328, 0.0], [0.0, 0.0, 47.133]], "sites_fractional": [["Si", 0.0015, 0.5009, 0.5831], ["Si", 0.1726, 0.8369, 0.5828], ["Si", 0.0035, 0.0025, 0.5812], ["Si", 0.1732, 0.3388, 0.582], ["Si", 0.337, 0.6684, 0.5824], ["Si", 0.3362, 0.1685, 0.5823], ["Si", 0.509, 0.5101, 0.5839], ["Si", 0.6711, 0.8422, 0.5798], ["Si", 0.5035, 0.0055, 0.5822], ["Si", 0.6706, 0.3392, 0.5839], ["Si", 0.8368, 0.6709, 0.5804], ["Si", 0.8334, 0.167, 0.5805], ["C", 0.1686, 0.6674, 0.5692], ["C", 0.3366, 0.0027, 0.5681], ["C", 0.1707, 0.1696, 0.5685], ["C", 0.341, 0.5051, 0.5685], ["C", 0.5011, 0.8377, 0.5684], ["C", 0.5031, 0.3389, 0.5701], ["C", 0.6716, 0.6728, 0.5679], ["C", 0.8376, 0.0038, 0.5667], ["C", 0.6672, 0.1706, 0.5684], ["C", 0.8368, 0.5039, 0.5687], ["C", 0.005, 0.8354, 0.5686], ["C", 0.0023, 0.336, 0.5684], ["Si", 0.1667, 0.6664, 0.5286], ["Si", 0.334, 0.0003, 0.5282], ["Si", 0.1675, 0.1673, 0.5284], ["Si", 0.3349, 0.5008, 0.5285], ["Si", 0.4997, 0.8341, 0.5281], ["Si", 0.5003, 0.3345, 0.5291], ["Si", 0.667, 0.6671, 0.5279], ["Si", 0.8341, 0.0007, 0.5275], ["Si", 0.6661, 0.1673, 0.5283], ["Si", 0.834, 0.5003, 0.5284], ["Si", 0.001, 0.8335, 0.5282], ["Si", 0.0004, 0.3342, 0.5284], ["C", 0.1667, 0.5, 0.5148], ["C", 0.3333, 0.8333, 0.5148], ["C", 0.1667, 1.0, 0.5148], ["C", 0.3333, 0.3333, 0.5148], ["C", 0.5, 0.6667, 0.5148], ["C", 0.5, 0.1667, 0.5148], ["C", 0.6667, 0.5, 0.5148], ["C", 0.8333, 0.8333, 0.5148], ["C", 0.6667, 1.0, 0.5148], ["C", 0.8333, 0.3333, 0.5148], ["C", 0.0, 0.6667, 0.5148], ["C", 0.0, 0.1667, 0.5148], ["Si", 0.1667, 0.5, 0.4746], ["Si", 0.3333, 0.8333, 0.4746], ["Si", 0.1667, 1.0, 0.4746], ["Si", 0.3333, 0.3333, 0.4746], ["Si", 0.5, 0.6667, 0.4746], ["Si", 0.5, 0.1667, 0.4746], ["Si", 0.6667, 0.5, 0.4746], ["Si", 0.8333, 0.8333, 0.4746], ["Si", 0.6667, 1.0, 0.4746], ["Si", 0.8333, 0.3333, 0.4746], ["Si", 0.0, 0.6667, 0.4746], ["Si", 0.0, 0.1667, 0.4746], ["C", 0.1667, 0.6667, 0.4612], ["C", 0.3333, 0.0, 0.4612], ["C", 0.1667, 0.1667, 0.4612], ["C", 0.3333, 0.5, 0.4612], ["C", 0.5, 0.8333, 0.4612], ["C", 0.5, 0.3333, 0.4612], ["C", 0.6667, 0.6667, 0.4612], ["C", 0.8333, 0.0, 0.4612], ["C", 0.6667, 0.1667, 0.4612], ["C", 0.8333, 0.5, 0.4612], ["C", 0.0, 0.8333, 0.4612], ["C", 0.0, 0.3333, 0.4612], ["Si", 0.1667, 0.6667, 0.4211], ["Si", 0.3333, 0.0, 0.4211], ["Si", 0.1667, 0.1667, 0.4211], ["Si", 0.3333, 0.5, 0.4211], ["Si", 0.5, 0.8333, 0.4211], ["Si", 0.5, 0.3333, 0.4211], ["Si", 0.6667, 0.6667, 0.4211], ["Si", 0.8333, 0.0, 0.4211], ["Si", 0.6667, 0.1667, 0.4211], ["Si", 0.8333, 0.5, 0.4211], ["Si", 0.0, 0.8333, 0.4211], ["Si", 0.0, 0.3333, 0.4211], ["C", 1.0, 0.5, 0.4079], ["C", 0.1667, 0.8333, 0.4079], ["C", 0.0, 0.0, 0.4079], ["C", 0.1667, 0.3333, 0.4079], ["C", 0.3333, 0.6667, 0.4079], ["C", 0.3333, 0.1667, 0.4079], ["C", 0.5, 0.5, 0.4079], ["C", 0.6667, 0.8333, 0.4079], ["C", 0.5, 1.0, 0.4079], ["C", 0.6667, 0.3333, 0.4079], ["C", 0.8333, 0.6667, 0.4079], ["C", 0.8333, 0.1667, 0.4079], ["Si", 1.0, 0.5, 0.3677], ["Si", 0.1667, 0.8333, 0.3677], ["Si", 0.0, 0.0, 0.3677], ["Si", 0.1667, 0.3333, 0.3677], ["Si", 0.3333, 0.6667, 0.3677], ["Si", 0.3333, 0.1667, 0.3677], ["Si", 0.5, 0.5, 0.3677], ["Si", 0.6667, 0.8333, 0.3677], ["Si", 0.5, 1.0, 0.3677], ["Si", 0.6667, 0.3333, 0.3677], ["Si", 0.8333, 0.6667, 0.3677], ["Si", 0.8333, 0.1667, 0.3677], ["C", 0.1667, 0.6667, 0.3544], ["C", 0.3333, 0.0, 0.3544], ["C", 0.1667, 0.1667, 0.3544], ["C", 0.3333, 0.5, 0.3544], ["C", 0.5, 0.8333, 0.3544], ["C", 0.5, 0.3333, 0.3544], ["C", 0.6667, 0.6667, 0.3544], ["C", 0.8333, 0.0, 0.3544], ["C", 0.6667, 0.1667, 0.3544], ["C", 0.8333, 0.5, 0.3544], ["C", 0.0, 0.8333, 0.3544], ["C", 0.0, 0.3333, 0.3544], ["H", 0.1667, 0.6667, 0.3317], ["H", 0.3333, 0.0, 0.3317], ["H", 0.1667, 0.1667, 0.3317], ["H", 0.3333, 0.5, 0.3317], ["H", 0.5, 0.8333, 0.3317], ["H", 0.5, 0.3333, 0.3317], ["H", 0.6667, 0.6667, 0.3317], ["H", 0.8333, 0.0, 0.3317], ["H", 0.6667, 0.1667, 0.3317], ["H", 0.8333, 0.5, 0.3317], ["H", 0.0, 0.8333, 0.3317], ["H", 0.0, 0.3333, 0.3317], ["Si", 0.9981, 0.504, 0.9999], ["Si", 0.1709, 0.8396, 1.0], ["Si", 0.0031, 0.0057, 0.0009], ["Si", 0.1708, 0.3442, 0.001], ["Si", 0.3435, 0.672, 0.0007], ["Si", 0.337, 0.1706, 0.001], ["Si", 0.4993, 0.5002, 0.0005], ["Si", 0.6744, 0.8438, 0.9997], ["Si", 0.5001, 0.0036, 0.9993], ["Si", 0.664, 0.3319, 0.9977], ["Si", 0.8358, 0.6711, 0.0003], ["Si", 0.8385, 0.1711, 0.0003], ["C", 0.1693, 0.6703, 0.0118], ["C", 0.3343, 0.0038, 0.0137], ["C", 0.1699, 0.1732, 0.0128], ["C", 0.3362, 0.5035, 0.0149], ["C", 0.5053, 0.8405, 0.0138], ["C", 0.5021, 0.3353, 0.0135], ["C", 0.6684, 0.6704, 0.012], ["C", 0.8391, 0.0054, 0.0145], ["C", 0.6688, 0.1696, 0.0125], ["C", 0.8315, 0.5021, 0.0125], ["C", 0.0024, 0.8371, 0.0132], ["C", 0.0027, 0.341, 0.0136], ["Si", 0.1671, 0.6672, 0.053], ["Si", 0.3337, 0.0005, 0.0536], ["Si", 0.1672, 0.1679, 0.0535], ["Si", 0.3337, 0.5005, 0.0541], ["Si", 0.5013, 0.835, 0.0534], ["Si", 0.5006, 0.3334, 0.0535], ["Si", 0.6668, 0.6673, 0.053], ["Si", 0.8339, 0.0007, 0.0539], ["Si", 0.6668, 0.167, 0.0528], ["Si", 0.8324, 0.4996, 0.0531], ["Si", 0.0001, 0.8339, 0.0536], ["Si", 0.0004, 0.3348, 0.0536], ["C", 0.1667, 0.5, 0.0667], ["C", 0.3333, 0.8333, 0.0667], ["C", 0.1667, 1.0, 0.0667], ["C", 0.3333, 0.3333, 0.0667], ["C", 0.5, 0.6667, 0.0667], ["C", 0.5, 0.1667, 0.0667], ["C", 0.6667, 0.5, 0.0667], ["C", 0.8333, 0.8333, 0.0667], ["C", 0.6667, 1.0, 0.0667], ["C", 0.8333, 0.3333, 0.0667], ["C", 0.0, 0.6667, 0.0667], ["C", 0.0, 0.1667, 0.0667], ["Si", 0.1667, 0.5, 0.1068], ["Si", 0.3333, 0.8333, 0.1068], ["Si", 0.1667, 1.0, 0.1068], ["Si", 0.3333, 0.3333, 0.1068], ["Si", 0.5, 0.6667, 0.1068], ["Si", 0.5, 0.1667, 0.1068], ["Si", 0.6667, 0.5, 0.1068], ["Si", 0.8333, 0.8333, 0.1068], ["Si", 0.6667, 1.0, 0.1068], ["Si", 0.8333, 0.3333, 0.1068], ["Si", 0.0, 0.6667, 0.1068], ["Si", 0.0, 0.1667, 0.1068], ["C", 0.1667, 0.6667, 0.1202], ["C", 0.3333, 0.0, 0.1202], ["C", 0.1667, 0.1667, 0.1202], ["C", 0.3333, 0.5, 0.1202], ["C", 0.5, 0.8333, 0.1202], ["C", 0.5, 0.3333, 0.1202], ["C", 0.6667, 0.6667, 0.1202], ["C", 0.8333, 0.0, 0.1202], ["C", 0.6667, 0.1667, 0.1202], ["C", 0.8333, 0.5, 0.1202], ["C", 0.0, 0.8333, 0.1202], ["C", 0.0, 0.3333, 0.1202], ["Si", 0.1667, 0.6667, 0.1603], ["Si", 0.3333, 0.0, 0.1603], ["Si", 0.1667, 0.1667, 0.1603], ["Si", 0.3333, 0.5, 0.1603], ["Si", 0.5, 0.8333, 0.1603], ["Si", 0.5, 0.3333, 0.1603], ["Si", 0.6667, 0.6667, 0.1603], ["Si", 0.8333, 0.0, 0.1603], ["Si", 0.6667, 0.1667, 0.1603], ["Si", 0.8333, 0.5, 0.1603], ["Si", 0.0, 0.8333, 0.1603], ["Si", 0.0, 0.3333, 0.1603], ["C", 1.0, 0.5, 0.1735], ["C", 0.1667, 0.8333, 0.1735], ["C", 0.0, 0.0, 0.1735], ["C", 0.1667, 0.3333, 0.1735], ["C", 0.3333, 0.6667, 0.1735], ["C", 0.3333, 0.1667, 0.1735], ["C", 0.5, 0.5, 0.1735], ["C", 0.6667, 0.8333, 0.1735], ["C", 0.5, 1.0, 0.1735], ["C", 0.6667, 0.3333, 0.1735], ["C", 0.8333, 0.6667, 0.1735], ["C", 0.8333, 0.1667, 0.1735], ["Si", 1.0, 0.5, 0.2137], ["Si", 0.1667, 0.8333, 0.2137], ["Si", 0.0, 0.0, 0.2137], ["Si", 0.1667, 0.3333, 0.2137], ["Si", 0.3333, 0.6667, 0.2137], ["Si", 0.3333, 0.1667, 0.2137], ["Si", 0.5, 0.5, 0.2137], ["Si", 0.6667, 0.8333, 0.2137], ["Si", 0.5, 1.0, 0.2137], ["Si", 0.6667, 0.3333, 0.2137], ["Si", 0.8333, 0.6667, 0.2137], ["Si", 0.8333, 0.1667, 0.2137], ["C", 0.1667, 0.6667, 0.2271], ["C", 0.3333, 0.0, 0.2271], ["C", 0.1667, 0.1667, 0.2271], ["C", 0.3333, 0.5, 0.2271], ["C", 0.5, 0.8333, 0.2271], ["C", 0.5, 0.3333, 0.2271], ["C", 0.6667, 0.6667, 0.2271], ["C", 0.8333, 0.0, 0.2271], ["C", 0.6667, 0.1667, 0.2271], ["C", 0.8333, 0.5, 0.2271], ["C", 0.0, 0.8333, 0.2271], ["C", 0.0, 0.3333, 0.2271], ["H", 0.1667, 0.6667, 0.2498], ["H", 0.3333, 0.0, 0.2498], ["H", 0.1667, 0.1667, 0.2498], ["H", 0.3333, 0.5, 0.2498], ["H", 0.5, 0.8333, 0.2498], ["H", 0.5, 0.3333, 0.2498], ["H", 0.6667, 0.6667, 0.2498], ["H", 0.8333, 0.0, 0.2498], ["H", 0.6667, 0.1667, 0.2498], ["H", 0.8333, 0.5, 0.2498], ["H", 0.0, 0.8333, 0.2498], ["H", 0.0, 0.3333, 0.2498], ["Al", 0.001, 0.8405, 0.9468], ["N", 0.2027, 0.3672, 0.87], ["O", 0.2483, 0.7177, 0.9208], ["N", 0.7171, 0.535, 0.7504], ["Si", 0.6505, 0.6395, 0.7401], ["Al", 0.1746, 0.6713, 0.6329], ["N", 0.6683, 0.2378, 0.8837], ["N", 0.3904, 0.0493, 0.9103], ["Al", 0.0432, 0.6645, 0.6931], ["N", 0.8643, 0.0299, 0.9143], ["Al", 0.1292, 0.2197, 0.8441], ["O", 0.5428, 0.8681, 0.9135], ["Al", 0.5174, 0.8518, 0.9516], ["N", 0.9995, 0.5307, 0.8656], ["O", 0.1882, 0.6614, 0.6718], ["O", 0.6743, 0.2668, 0.7783], ["Si", 0.0868, 0.9038, 0.7349], ["N", 0.0448, 0.8557, 0.6991], ["O", 0.9924, 0.992, 0.6152], ["N", 0.0069, 0.0098, 0.9627], ["Al", 0.7304, 0.3719, 0.6916], ["Al", 0.1868, 0.1891, 0.95], ["Al", 0.1419, 0.3539, 0.787], ["Al", 0.4935, 0.1595, 0.9446], ["Si", 0.3348, 0.6475, 0.686], ["O", 0.3364, 0.0158, 0.6657], ["Si", 0.0814, 0.5422, 0.7923], ["N", 0.6942, 0.8756, 0.9638], ["N", 0.8272, 0.5375, 0.909], ["N", 0.6708, 0.9638, 0.8696], ["N", 0.3669, 0.5281, 0.9156], ["N", 0.7134, 0.1078, 0.8194], ["N", 0.0099, 0.3018, 0.7087], ["N", 0.2618, 0.9406, 0.7324], ["N", 0.6756, 0.8494, 0.6169], ["Al", 0.0984, 0.7787, 0.7899], ["N", 0.9937, 0.3906, 0.7692], ["O", 0.7084, 0.3935, 0.8352], ["Al", 0.3734, 0.2568, 0.7969], ["O", 0.5017, 0.5353, 0.7194], ["Al", 0.8356, 0.5096, 0.6364], ["N", 0.9524, 0.5923, 0.7999], ["N", 0.5028, 0.0089, 0.6216], ["N", 0.7978, 0.0711, 0.7591], ["N", 0.8685, 0.9687, 0.8192], ["Si", 0.3414, 0.3911, 0.8927], ["Al", 0.8543, 0.7446, 0.6875], ["N", 0.3768, 0.6724, 0.9657], ["N", 0.0578, 0.0441, 0.7491], ["Si", 0.6865, 0.702, 0.6306], ["Si", 0.7916, 0.0549, 0.8438], ["Al", 0.8089, 0.2499, 0.7563], ["N", 0.1805, 0.2156, 0.8059], ["O", 0.3362, 0.1437, 0.6169], ["N", 0.8607, 0.5699, 0.6755], ["O", 0.3213, 0.6824, 0.8651], ["N", 0.3095, 0.6492, 0.7218], ["Al", 0.5044, 0.8361, 0.6347], ["O", 0.6941, 0.7395, 0.9004], ["Si", 0.8751, 0.1958, 0.6856], ["Si", 0.3347, 0.0038, 0.632], ["N", 0.4801, 0.9958, 0.963], ["Al", 0.7516, 0.0064, 0.7934], ["N", 0.6525, 0.3304, 0.9612], ["N", 0.1447, 0.4684, 0.8163], ["O", 0.5654, 0.3613, 0.6885], ["Al", 0.2372, 0.755, 0.7404], ["N", 0.7668, 0.7983, 0.6611], ["Al", 0.8054, 0.4958, 0.9465], ["Al", 0.684, 0.187, 0.6345], ["Al", 0.8838, 0.5534, 0.8366], ["O", 0.9727, 0.3358, 0.9118], ["Al", 0.0025, 0.3484, 0.9487], ["N", 0.3114, 0.4745, 0.6741], ["N", 0.7581, 0.7906, 0.7196], ["N", 0.6876, 0.3463, 0.6197], ["Al", 0.2473, 0.2326, 0.7412], ["Al", 0.2573, 0.8743, 0.93], ["N", 0.4923, 0.7888, 0.6732], ["Al", 0.0033, 0.3124, 0.6314], ["Al", 0.9027, 0.5881, 0.7559], ["N", 0.4435, 0.1862, 0.8274], ["N", 0.3405, 0.6718, 0.62], ["O", 0.5563, 0.6744, 0.7633], ["O", 0.9495, 0.1699, 0.8591], ["Al", 0.0269, 0.2128, 0.8954], ["N", 0.8302, 0.1595, 0.6169], ["O", 0.8161, 0.6619, 0.617], ["Si", 0.8493, 0.0211, 0.9502], ["Al", 0.5657, 0.3057, 0.862], ["Al", 0.7007, 0.5915, 0.8868], ["O", 0.1581, 0.8478, 0.9648], ["N", 0.9836, 0.1749, 0.6607], ["Al", 0.254, 0.0285, 0.6959], ["Al", 0.5646, 0.0452, 0.8898], ["Al", 0.2059, 0.0462, 0.8965], ["O", 0.729, 0.3061, 0.7278], ["N", 0.0031, 0.5042, 0.6216], ["Al", 0.8568, 0.3885, 0.8901], ["N", 0.8692, 0.1769, 0.9647], ["O", 0.8562, 0.674, 0.9641], ["Al", 0.3423, 0.4994, 0.6339], ["Al", 0.9893, 0.682, 0.8882], ["O", 0.7854, 0.0279, 0.7004], ["N", 0.1829, 0.3606, 0.9629], ["Al", 0.1432, 0.282, 0.685], ["N", 0.7631, 0.2451, 0.6703], ["Si", 0.7097, 0.8959, 0.8983], ["N", 0.0843, 0.8566, 0.9119], ["N", 0.2351, 0.3957, 0.7527], ["Al", 0.8688, 0.0142, 0.6349], ["N", 0.4135, 0.2646, 0.7608], ["O", 0.9912, 0.7842, 0.7601], ["O", 0.9724, 0.4871, 0.9639], ["N", 0.0388, 0.5985, 0.7289], ["N", 0.193, 0.8428, 0.6195], ["Al", 0.6685, 0.8414, 0.6889], ["Al", 0.0959, 0.4519, 0.7336], ["N", 0.5266, 0.545, 0.6211], ["Al", 0.9624, 0.8807, 0.8405], ["N", 0.1063, 0.9208, 0.8109], ["Al", 0.3599, 0.6845, 0.8999], ["Al", 0.0425, 0.0321, 0.7903], ["N", 0.8706, 0.7006, 0.8586], ["Al", 0.2554, 0.0425, 0.8334], ["Si", 0.355, 0.518, 0.9507], ["N", 0.2604, 0.2143, 0.7017], ["O", 0.476, 0.4845, 0.9659], ["Al", 0.8625, 0.9947, 0.7328], ["Al", 0.6045, 0.3364, 0.751], ["Al", 0.3919, 0.5708, 0.7446], ["Al", 0.1719, 0.5218, 0.8535], ["N", 0.2154, 0.7097, 0.7786], ["O", 0.3332, 0.1685, 0.965], ["N", 0.1798, 0.3549, 0.6175], ["N", 0.1359, 0.0488, 0.8603], ["N", 0.209, 0.2129, 0.9119], ["Al", 0.4287, 0.3967, 0.6925], ["N", 0.5101, 0.422, 0.8808], ["Al", 0.6416, 0.229, 0.8141]]}, "structure_after_r2scan": {"lattice_angstrom": [[9.228, 5.328, 0.0], [-9.228, 5.328, 0.0], [0.0, 0.0, 47.133]], "sites_fractional": [["Si", 0.9983, 0.4972, 0.5826], ["Si", 0.1691, 0.8325, 0.5824], ["Si", 0.001, 0.9986, 0.5808], ["Si", 0.1695, 0.3344, 0.5816], ["Si", 0.3333, 0.6638, 0.5821], ["Si", 0.3331, 0.1635, 0.582], ["Si", 0.5041, 0.5044, 0.5831], ["Si", 0.6692, 0.8381, 0.5802], ["Si", 0.5001, 0.0007, 0.5819], ["Si", 0.6674, 0.3346, 0.5836], ["Si", 0.8331, 0.6665, 0.5802], ["Si", 0.8306, 0.1642, 0.5797], ["C", 0.166, 0.6639, 0.5689], ["C", 0.334, 0.9987, 0.5679], ["C", 0.1684, 0.1659, 0.5684], ["C", 0.3371, 0.501, 0.5681], ["C", 0.4992, 0.8336, 0.5686], ["C", 0.5, 0.3343, 0.5699], ["C", 0.6687, 0.6692, 0.5679], ["C", 0.8348, 0.0003, 0.5667], ["C", 0.664, 0.1666, 0.568], ["C", 0.8339, 0.5004, 0.5686], ["C", 0.0018, 0.8315, 0.5685], ["C", 0.9996, 0.3329, 0.568], ["Si", 0.1662, 0.6657, 0.5285], ["Si", 0.3336, 0.9997, 0.5281], ["Si", 0.1672, 0.1667, 0.5283], ["Si", 0.3343, 0.5001, 0.5283], ["Si", 0.4995, 0.8335, 0.5282], ["Si", 0.4997, 0.3335, 0.529], ["Si", 0.6667, 0.6669, 0.5279], ["Si", 0.8336, 0.9999, 0.5275], ["Si", 0.6653, 0.1666, 0.5282], ["Si", 0.8336, 0.4998, 0.5283], ["Si", 0.0005, 0.8327, 0.5282], ["Si", 0.0, 0.3337, 0.5282], ["C", 0.1667, 0.5, 0.5148], ["C", 0.3333, 0.8333, 0.5148], ["C", 0.1667, 1.0, 0.5148], ["C", 0.3333, 0.3333, 0.5148], ["C", 0.5, 0.6667, 0.5148], ["C", 0.5, 0.1667, 0.5148], ["C", 0.6667, 0.5, 0.5148], ["C", 0.8333, 0.8333, 0.5148], ["C", 0.6667, 1.0, 0.5148], ["C", 0.8333, 0.3333, 0.5148], ["C", 0.0, 0.6667, 0.5148], ["C", 0.0, 0.1667, 0.5148], ["Si", 0.1667, 0.5, 0.4746], ["Si", 0.3333, 0.8333, 0.4746], ["Si", 0.1667, 1.0, 0.4746], ["Si", 0.3333, 0.3333, 0.4746], ["Si", 0.5, 0.6667, 0.4746], ["Si", 0.5, 0.1667, 0.4746], ["Si", 0.6667, 0.5, 0.4746], ["Si", 0.8333, 0.8333, 0.4746], ["Si", 0.6667, 1.0, 0.4746], ["Si", 0.8333, 0.3333, 0.4746], ["Si", 0.0, 0.6667, 0.4746], ["Si", 0.0, 0.1667, 0.4746], ["C", 0.1667, 0.6667, 0.4612], ["C", 0.3333, 0.0, 0.4612], ["C", 0.1667, 0.1667, 0.4612], ["C", 0.3333, 0.5, 0.4612], ["C", 0.5, 0.8333, 0.4612], ["C", 0.5, 0.3333, 0.4612], ["C", 0.6667, 0.6667, 0.4612], ["C", 0.8333, 0.0, 0.4612], ["C", 0.6667, 0.1667, 0.4612], ["C", 0.8333, 0.5, 0.4612], ["C", 0.0, 0.8333, 0.4612], ["C", 0.0, 0.3333, 0.4612], ["Si", 0.1667, 0.6667, 0.4211], ["Si", 0.3333, 0.0, 0.4211], ["Si", 0.1667, 0.1667, 0.4211], ["Si", 0.3333, 0.5, 0.4211], ["Si", 0.5, 0.8333, 0.4211], ["Si", 0.5, 0.3333, 0.4211], ["Si", 0.6667, 0.6667, 0.4211], ["Si", 0.8333, 0.0, 0.4211], ["Si", 0.6667, 0.1667, 0.4211], ["Si", 0.8333, 0.5, 0.4211], ["Si", 0.0, 0.8333, 0.4211], ["Si", 0.0, 0.3333, 0.4211], ["C", 1.0, 0.5, 0.4079], ["C", 0.1667, 0.8333, 0.4079], ["C", 0.0, 0.0, 0.4079], ["C", 0.1667, 0.3333, 0.4079], ["C", 0.3333, 0.6667, 0.4079], ["C", 0.3333, 0.1667, 0.4079], ["C", 0.5, 0.5, 0.4079], ["C", 0.6667, 0.8333, 0.4079], ["C", 0.5, 1.0, 0.4079], ["C", 0.6667, 0.3333, 0.4079], ["C", 0.8333, 0.6667, 0.4079], ["C", 0.8333, 0.1667, 0.4079], ["Si", 1.0, 0.5, 0.3677], ["Si", 0.1667, 0.8333, 0.3677], ["Si", 0.0, 0.0, 0.3677], ["Si", 0.1667, 0.3333, 0.3677], ["Si", 0.3333, 0.6667, 0.3677], ["Si", 0.3333, 0.1667, 0.3677], ["Si", 0.5, 0.5, 0.3677], ["Si", 0.6667, 0.8333, 0.3677], ["Si", 0.5, 1.0, 0.3677], ["Si", 0.6667, 0.3333, 0.3677], ["Si", 0.8333, 0.6667, 0.3677], ["Si", 0.8333, 0.1667, 0.3677], ["C", 0.1667, 0.6667, 0.3544], ["C", 0.3333, 0.0, 0.3544], ["C", 0.1667, 0.1667, 0.3544], ["C", 0.3333, 0.5, 0.3544], ["C", 0.5, 0.8333, 0.3544], ["C", 0.5, 0.3333, 0.3544], ["C", 0.6667, 0.6667, 0.3544], ["C", 0.8333, 0.0, 0.3544], ["C", 0.6667, 0.1667, 0.3544], ["C", 0.8333, 0.5, 0.3544], ["C", 0.0, 0.8333, 0.3544], ["C", 0.0, 0.3333, 0.3544], ["H", 0.1667, 0.6667, 0.3317], ["H", 0.3333, 0.0, 0.3317], ["H", 0.1667, 0.1667, 0.3317], ["H", 0.3333, 0.5, 0.3317], ["H", 0.5, 0.8333, 0.3317], ["H", 0.5, 0.3333, 0.3317], ["H", 0.6667, 0.6667, 0.3317], ["H", 0.8333, 0.0, 0.3317], ["H", 0.6667, 0.1667, 0.3317], ["H", 0.8333, 0.5, 0.3317], ["H", 0.0, 0.8333, 0.3317], ["H", 0.0, 0.3333, 0.3317], ["Si", 0.994, 0.4987, 0.9997], ["Si", 0.1674, 0.8346, 0.9996], ["Si", 0.9987, 0.9997, 0.0007], ["Si", 0.167, 0.3389, 0.0009], ["Si", 0.3387, 0.6667, 0.0003], ["Si", 0.3335, 0.1663, 0.0008], ["Si", 0.496, 0.4959, 0.0003], ["Si", 0.6705, 0.838, 0.9997], ["Si", 0.497, 0.9991, 0.999], ["Si", 0.6588, 0.3257, 0.9974], ["Si", 0.8319, 0.6651, 0.0003], ["Si", 0.8347, 0.1658, 1.0], ["C", 0.1659, 0.666, 0.0115], ["C", 0.3313, 0.9998, 0.0135], ["C", 0.1662, 0.1683, 0.0126], ["C", 0.3329, 0.4993, 0.0147], ["C", 0.5013, 0.8353, 0.0136], ["C", 0.4986, 0.3315, 0.0134], ["C", 0.6654, 0.6658, 0.012], ["C", 0.8354, 0.0006, 0.0145], ["C", 0.6659, 0.1651, 0.0125], ["C", 0.828, 0.4971, 0.0124], ["C", 0.9992, 0.8323, 0.013], ["C", 0.9993, 0.3363, 0.0135], ["Si", 0.1665, 0.6664, 0.0528], ["Si", 0.3332, 0.9998, 0.0534], ["Si", 0.1666, 0.1671, 0.0534], ["Si", 0.3331, 0.4998, 0.054], ["Si", 0.5007, 0.8342, 0.0533], ["Si", 0.5, 0.3327, 0.0533], ["Si", 0.6662, 0.6664, 0.053], ["Si", 0.8333, 1.0, 0.0538], ["Si", 0.6664, 0.1662, 0.0527], ["Si", 0.8317, 0.4987, 0.053], ["Si", 0.9996, 0.833, 0.0534], ["Si", 0.9999, 0.3342, 0.0535], ["C", 0.1667, 0.5, 0.0667], ["C", 0.3333, 0.8333, 0.0667], ["C", 0.1667, 1.0, 0.0667], ["C", 0.3333, 0.3333, 0.0667], ["C", 0.5, 0.6667, 0.0667], ["C", 0.5, 0.1667, 0.0667], ["C", 0.6667, 0.5, 0.0667], ["C", 0.8333, 0.8333, 0.0667], ["C", 0.6667, 1.0, 0.0667], ["C", 0.8333, 0.3333, 0.0667], ["C", 0.0, 0.6667, 0.0667], ["C", 0.0, 0.1667, 0.0667], ["Si", 0.1667, 0.5, 0.1068], ["Si", 0.3333, 0.8333, 0.1068], ["Si", 0.1667, 1.0, 0.1068], ["Si", 0.3333, 0.3333, 0.1068], ["Si", 0.5, 0.6667, 0.1068], ["Si", 0.5, 0.1667, 0.1068], ["Si", 0.6667, 0.5, 0.1068], ["Si", 0.8333, 0.8333, 0.1068], ["Si", 0.6667, 1.0, 0.1068], ["Si", 0.8333, 0.3333, 0.1068], ["Si", 0.0, 0.6667, 0.1068], ["Si", 0.0, 0.1667, 0.1068], ["C", 0.1667, 0.6667, 0.1202], ["C", 0.3333, 0.0, 0.1202], ["C", 0.1667, 0.1667, 0.1202], ["C", 0.3333, 0.5, 0.1202], ["C", 0.5, 0.8333, 0.1202], ["C", 0.5, 0.3333, 0.1202], ["C", 0.6667, 0.6667, 0.1202], ["C", 0.8333, 0.0, 0.1202], ["C", 0.6667, 0.1667, 0.1202], ["C", 0.8333, 0.5, 0.1202], ["C", 0.0, 0.8333, 0.1202], ["C", 0.0, 0.3333, 0.1202], ["Si", 0.1667, 0.6667, 0.1603], ["Si", 0.3333, 0.0, 0.1603], ["Si", 0.1667, 0.1667, 0.1603], ["Si", 0.3333, 0.5, 0.1603], ["Si", 0.5, 0.8333, 0.1603], ["Si", 0.5, 0.3333, 0.1603], ["Si", 0.6667, 0.6667, 0.1603], ["Si", 0.8333, 0.0, 0.1603], ["Si", 0.6667, 0.1667, 0.1603], ["Si", 0.8333, 0.5, 0.1603], ["Si", 0.0, 0.8333, 0.1603], ["Si", 0.0, 0.3333, 0.1603], ["C", 1.0, 0.5, 0.1735], ["C", 0.1667, 0.8333, 0.1735], ["C", 0.0, 0.0, 0.1735], ["C", 0.1667, 0.3333, 0.1735], ["C", 0.3333, 0.6667, 0.1735], ["C", 0.3333, 0.1667, 0.1735], ["C", 0.5, 0.5, 0.1735], ["C", 0.6667, 0.8333, 0.1735], ["C", 0.5, 1.0, 0.1735], ["C", 0.6667, 0.3333, 0.1735], ["C", 0.8333, 0.6667, 0.1735], ["C", 0.8333, 0.1667, 0.1735], ["Si", 1.0, 0.5, 0.2137], ["Si", 0.1667, 0.8333, 0.2137], ["Si", 0.0, 0.0, 0.2137], ["Si", 0.1667, 0.3333, 0.2137], ["Si", 0.3333, 0.6667, 0.2137], ["Si", 0.3333, 0.1667, 0.2137], ["Si", 0.5, 0.5, 0.2137], ["Si", 0.6667, 0.8333, 0.2137], ["Si", 0.5, 1.0, 0.2137], ["Si", 0.6667, 0.3333, 0.2137], ["Si", 0.8333, 0.6667, 0.2137], ["Si", 0.8333, 0.1667, 0.2137], ["C", 0.1667, 0.6667, 0.2271], ["C", 0.3333, 0.0, 0.2271], ["C", 0.1667, 0.1667, 0.2271], ["C", 0.3333, 0.5, 0.2271], ["C", 0.5, 0.8333, 0.2271], ["C", 0.5, 0.3333, 0.2271], ["C", 0.6667, 0.6667, 0.2271], ["C", 0.8333, 0.0, 0.2271], ["C", 0.6667, 0.1667, 0.2271], ["C", 0.8333, 0.5, 0.2271], ["C", 0.0, 0.8333, 0.2271], ["C", 0.0, 0.3333, 0.2271], ["H", 0.1667, 0.6667, 0.2498], ["H", 0.3333, 0.0, 0.2498], ["H", 0.1667, 0.1667, 0.2498], ["H", 0.3333, 0.5, 0.2498], ["H", 0.5, 0.8333, 0.2498], ["H", 0.5, 0.3333, 0.2498], ["H", 0.6667, 0.6667, 0.2498], ["H", 0.8333, 0.0, 0.2498], ["H", 0.6667, 0.1667, 0.2498], ["H", 0.8333, 0.5, 0.2498], ["H", 0.0, 0.8333, 0.2498], ["H", 0.0, 0.3333, 0.2498], ["Al", 0.9919, 0.8299, 0.9469], ["N", 0.1863, 0.3462, 0.8701], ["O", 0.23, 0.6993, 0.919], ["N", 0.7026, 0.5113, 0.7498], ["Si", 0.635, 0.6166, 0.7407], ["Al", 0.1694, 0.6636, 0.633], ["N", 0.6544, 0.2188, 0.8842], ["N", 0.3747, 0.0324, 0.9102], ["Al", 0.0309, 0.6423, 0.6936], ["N", 0.8513, 0.0144, 0.9141], ["Al", 0.1114, 0.2021, 0.8436], ["O", 0.5288, 0.8521, 0.9136], ["Al", 0.5109, 0.8432, 0.9519], ["N", 0.984, 0.5121, 0.8654], ["O", 0.1788, 0.646, 0.6718], ["O", 0.6553, 0.243, 0.7787], ["Si", 0.071, 0.8807, 0.7352], ["N", 0.0286, 0.8309, 0.6993], ["O", 0.9872, 0.9862, 0.6148], ["N", 0.9999, 0.0007, 0.9624], ["Al", 0.7159, 0.3498, 0.6918], ["Al", 0.1784, 0.1789, 0.9501], ["Al", 0.1247, 0.3297, 0.7869], ["Al", 0.4832, 0.1478, 0.9444], ["Si", 0.3247, 0.6313, 0.6864], ["O", 0.3252, 0.0027, 0.6657], ["Si", 0.0604, 0.5145, 0.793], ["N", 0.6874, 0.8668, 0.9637], ["N", 0.812, 0.5194, 0.9089], ["N", 0.6546, 0.9435, 0.8696], ["N", 0.3545, 0.5124, 0.9154], ["N", 0.6948, 0.0834, 0.8191], ["N", 0.9985, 0.2833, 0.7081], ["N", 0.2457, 0.9168, 0.7321], ["N", 0.6748, 0.8432, 0.6178], ["Al", 0.0811, 0.7538, 0.7909], ["N", 0.9742, 0.3635, 0.7696], ["O", 0.6904, 0.3699, 0.8355], ["Al", 0.3585, 0.2344, 0.7966], ["O", 0.4865, 0.5137, 0.7198], ["Al", 0.8288, 0.4993, 0.6364], ["N", 0.9326, 0.5668, 0.8], ["N", 0.4975, 0.0008, 0.6214], ["N", 0.7737, 0.043, 0.7587], ["N", 0.8506, 0.9463, 0.819], ["Si", 0.3265, 0.3732, 0.8928], ["Al", 0.8364, 0.7157, 0.6887], ["N", 0.3687, 0.6642, 0.965], ["N", 0.0406, 0.0208, 0.7491], ["Si", 0.6771, 0.6875, 0.6309], ["Si", 0.7748, 0.0337, 0.8437], ["Al", 0.7881, 0.2233, 0.7571], ["N", 0.1653, 0.1925, 0.8057], ["O", 0.3316, 0.1354, 0.6166], ["N", 0.8499, 0.5473, 0.6758], ["O", 0.3101, 0.6578, 0.8646], ["N", 0.3002, 0.6332, 0.722], ["Al", 0.4982, 0.8266, 0.6351], ["O", 0.6791, 0.722, 0.9005], ["Si", 0.8632, 0.1764, 0.6855], ["Si", 0.329, 0.9955, 0.6319], ["N", 0.4776, 0.9891, 0.9628], ["Al", 0.731, 0.9799, 0.7933], ["N", 0.644, 0.3196, 0.961], ["N", 0.1253, 0.4404, 0.8167], ["O", 0.5528, 0.3429, 0.6876], ["Al", 0.2224, 0.7323, 0.7412], ["N", 0.7414, 0.7583, 0.6628], ["Al", 0.7954, 0.4844, 0.9466], ["Al", 0.6767, 0.1779, 0.6342], ["Al", 0.8648, 0.5308, 0.8368], ["O", 0.962, 0.3212, 0.9117], ["Al", 0.9965, 0.3399, 0.9484], ["N", 0.3014, 0.4588, 0.6739], ["N", 0.7431, 0.7685, 0.7205], ["N", 0.6833, 0.3382, 0.6193], ["Al", 0.2298, 0.2108, 0.7409], ["Al", 0.241, 0.856, 0.9288], ["N", 0.481, 0.773, 0.673], ["Al", 0.9979, 0.3079, 0.6311], ["Al", 0.8883, 0.5646, 0.7562], ["N", 0.4257, 0.1646, 0.8275], ["N", 0.3351, 0.6641, 0.6197], ["O", 0.5403, 0.65, 0.7641], ["O", 0.9321, 0.1508, 0.8588], ["Al", 0.0138, 0.1964, 0.8951], ["N", 0.8256, 0.1562, 0.6159], ["O", 0.8089, 0.6523, 0.6167], ["Si", 0.8416, 0.0109, 0.9501], ["Al", 0.5493, 0.2846, 0.8626], ["Al", 0.6846, 0.573, 0.8871], ["O", 0.1521, 0.8399, 0.9643], ["N", 0.9741, 0.1642, 0.6596], ["Al", 0.2393, 0.0067, 0.6962], ["Al", 0.5509, 0.0267, 0.8903], ["Al", 0.1896, 0.0297, 0.8965], ["O", 0.7112, 0.2809, 0.728], ["N", 0.9981, 0.4975, 0.6212], ["Al", 0.8424, 0.3704, 0.8905], ["N", 0.8652, 0.1683, 0.9644], ["O", 0.8495, 0.6645, 0.964], ["Al", 0.3356, 0.4904, 0.6339], ["Al", 0.9723, 0.6626, 0.8881], ["O", 0.7786, 0.0066, 0.6995], ["N", 0.177, 0.3524, 0.9627], ["Al", 0.1318, 0.2655, 0.6846], ["N", 0.7484, 0.2232, 0.6705], ["Si", 0.6957, 0.8788, 0.8985], ["N", 0.068, 0.8394, 0.9116], ["N", 0.2178, 0.3743, 0.7525], ["Al", 0.8637, 0.0146, 0.6327], ["N", 0.3963, 0.2409, 0.7603], ["O", 0.9777, 0.7607, 0.7604], ["O", 0.9655, 0.4776, 0.9637], ["N", 0.0255, 0.5754, 0.7292], ["N", 0.1897, 0.835, 0.619], ["Al", 0.6549, 0.818, 0.6893], ["Al", 0.0777, 0.4271, 0.7342], ["N", 0.5182, 0.5369, 0.62], ["Al", 0.9446, 0.8594, 0.8409], ["N", 0.0883, 0.8974, 0.8113], ["Al", 0.3468, 0.6674, 0.8996], ["Al", 0.0237, 0.0075, 0.7905], ["N", 0.852, 0.6787, 0.8586], ["Al", 0.2358, 0.0261, 0.8334], ["Si", 0.3473, 0.5086, 0.9506], ["N", 0.2458, 0.194, 0.7014], ["O", 0.4712, 0.4799, 0.9658], ["Al", 0.8458, 0.9704, 0.7331], ["Al", 0.5881, 0.3126, 0.7513], ["Al", 0.3763, 0.5495, 0.745], ["Al", 0.1553, 0.4998, 0.8538], ["N", 0.1952, 0.6817, 0.7792], ["O", 0.3272, 0.1623, 0.9648], ["N", 0.1732, 0.3491, 0.6171], ["N", 0.1166, 0.0295, 0.8604], ["N", 0.1949, 0.1971, 0.912], ["Al", 0.4157, 0.3768, 0.6927], ["N", 0.4947, 0.403, 0.8808], ["Al", 0.6223, 0.2045, 0.8146]]}, "definitions": "The barrier for holes is the channel's valence edge less the insulator's, and that for electrons is the insulator's conduction edge less the channel's. By our own rule, the glass's valence edge passes over one filled level for every 20 anions, which in oxides usually puts it 0.2 to 0.7 eV under the highest, and with nitrogen can put it further. Its conduction edge passes over up to as many empty levels that are spread over fewer than ten atoms.", "run_times": ["r²SCAN and HSE06 on the channel's crystal (8 atoms): 8 s on 16 vCPUs (Intel Xeon).", "melt, quench and vibrations of the glass with PET-MAD, 6 runs (131 atoms): 1,709 to 1,812 s each on 4 vCPUs (Intel Xeon).", "r²SCAN relaxation of the glass in the DFT code, 6 runs (131 atoms): 104 to 210 s each on 16 vCPUs (AMD EPYC, Intel Xeon).", "levels of the glass in the DFT code, once with HSE06 and twice with dielectric-dependent PBE0, 6 runs (131 atoms): 132 to 283 s each on 16 vCPUs (AMD EPYC).", "melt and quench of the insulator on the channel with PET-MAD, 10 runs (308 atoms): 1,050 to 4,921 s each on 16 vCPUs (AMD EPYC, Intel Xeon).", "r²SCAN relaxation of the stack in the DFT code, 10 runs (404 atoms): 134 to 427 s each on 16 vCPUs (AMD EPYC, Intel Xeon)."]}